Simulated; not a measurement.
{"formula": "Ni2Pd4As3", "space_group": "Amm2", "property": "plasma frequency and Fermi velocity", "method": {"name": "r²SCAN", "program": "The DFT code and BoltzTraP2 26.3.1", "known_error": "In our tests on 28 metals, its plasma frequencies missed the measured ones by 13% in the median and were mostly too high, most of all in the magnets Fe and FeSn, at 1.7 and 2.6 times the measured."}, "notes": ["BoltzTraP2 interpolated the bands from 1776 irreducible k-points. The sums over the Fermi surface are at 300 K, without spin–orbit coupling. The plasma frequency is Drude's, unscreened. All electrons are taken to have one mean free path λ, which isn't calculated. Correlations that make electrons heavier are left out."], "structure": {"cell": {"a": 3.74, "b": 10.634, "c": 6.528}, "sites": [["Ni", "4d", 0, 0.1265, 0], ["Pd", "2a", 0, 0, 0.3842], ["Pd", "2b", 0.5, 0, 0.7283], ["Pd", "4e", 0.5, 0.2061, 0.3299], ["As", "2b", 0.5, 0, 0.1117], ["As", "4d", 0, 0.1719, 0.6434]], "relaxed_in": "r²SCAN", "starting_structure": "a calculated one from the Materials Project"}, "values": {"plasma_frequency_eV": 3.97, "rms_fermi_velocity_1e5_m_per_s": 3.78, "resistivity_times_mean_free_path_1e-16_ohm_m2": 13.4, "lowest_plasma_frequency_eV": 3.76, "highest_plasma_frequency_eV": 4.16, "resistivity_times_mean_free_path_along_best_axis_1e-16_ohm_m2": 12.8, "resistivity_times_mean_free_path_along_worst_axis_1e-16_ohm_m2": 14.3}, "ground_state": {"method": "r²SCAN", "program": "dft", "energy_above_hull_meV_per_atom": 32, "magnetic_order": "none"}, "notes_on_the_results": {"notes": ["The plasma frequency is 4.16 eV along b, 3.99 along c and 3.76 along a, with a root mean square of 3.97. On their own k-mesh, these sums have 0.61 states per eV and atom at the Fermi level.", "The resistivity times λ is 12.8 × 10⁻¹⁶ Ω m² along b, 13.2 along c and 14.3 along a, with a harmonic mean of 13.4."]}, "run_times": {"this_property": ["r²SCAN single point with band energies (9 atoms, 336 k-points, bands at 100 k-points): 37 s on 4 vCPUs (AMD EPYC).", "r²SCAN single point with band energies, 7 runs (9 atoms, 336 k-points): from 20 s (bands at 273 k-points) to 42 s (bands at 888 k-points) on 16 vCPUs (AMD EPYC), summing to 3.5 min.", "BoltzTraP2, band interpolation and Boltzmann transport, 4 runs (9 atoms, 4 bands): from 4 s (100 irreducible k-points) to 19 s (1,776 irreducible k-points) on 4 vCPUs (AMD EPYC), summing to 32 s.", "Together these used 61 vCPU-minutes."]}}